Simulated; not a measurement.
{"film": "amorphous InGaZnO₄ of low density (5.53 g/cm³)", "defect": "an oxygen vacancy", "method": "Plane-wave PAW DFT in VASP 6.6.1, with the potentials In_d, Ga_d_GW, Zn, O and H, at 450 eV, in a periodic amorphous cell of about 72 metal atoms, made self-consistent at the one k-point (¼, ¼, ¼). Each run begins with a rough one in PBEsol, which in a charged cell gives a BRMIX warning, as it starts from neutral atoms. Every run is a single point at a structure that r²SCAN relaxed in our DFT code, in a cell that a learned potential had quenched. A defect's structure is a minimum from a search about one site. It needn't be the lowest there, nor its charge the stable one. The cell has one defect for about 100 O, and a uniform background cancels any charge. Its O are matched to the perfect film's by the least movement, which also names any vacant site, and a distance from the defect is from the nearest of that site and its H. r²SCAN and LAK are meta-GGAs, and HSE06 is a screened hybrid. A quadrupole coupling, as NMR sees it, is C_Q = eQV_zz/h, where V_zz is the largest principal value in size of the electric field gradient at the nucleus, with the atoms at rest and no spin. η is that tensor's asymmetry, from 0 to 1, and near 1 the sign of C_Q means little. Q is 2.85783 for ²H, −25.58 for ¹⁷O, 772 for ¹¹⁵In, 107 for ⁷¹Ga and 122 for ⁶⁷Zn, in mb (Pyykkö, Mol. Phys. 116, 1328, 2018), the last good to 8%. The cores are frozen, so their polarisation is left out. The atoms described are any H, any hydroxyl's O, the nearest metal to any H on metal and, where electrons are trapped, the nearby metal or pair of metals whose spheres gain most s electrons in r²SCAN. Beside an H, those must also match the metals that hold the electrons in our DFT code. If that leaves no O or no metal, the most changed one is added, which is that within 4 Å whose 1s level the defect moves most, up or down. In, Ga and Zn count as bonded to O within 2.65, 2.35 and 2.5 Å, and to H within 2.45, 2.2 and 2.25, and H to O within 1.3.", "film's_making": "The film is modelled by 8 cubic, periodic and stoichiometric cells of 168 atoms, with no surface and no hydrogen of their own. A learned potential cooled each from a melt, at 10 K/ps from 1,900 to 700 K, in a swollen box that it then released, which left it less dense, with wider voids. r²SCAN relaxed the cells to zero pressure, though a cube keeps a shear stress of about 1 GPa, and aged them: it put a vacancy (neutral, and +2) or a proton at each O, or a hydride beside each metal atom, relaxed, undid that and relaxed again, and kept any form that was over 0.04 eV lower with no O–O or metal–metal bond. A wider search can still find lower ones. A sputtered or ALD film isn't made so, and its structure may differ.", "known_errors": "Against PySCF's r²SCAN with all electrons in 11 small molecules, the gradients at In, Ga and Zn were on average 10 to 12% too small with the usual potentials, and 2 to 4% with semicore ones, which free the next s and p shells. With either they were about 4% too small at O, and 3% too large at H. In four cells of amorphous InGaZnO₄, semicore potentials raised In's by 10%, Ga's by 9% and Zn's by 4%. No value here is corrected for that. In five defects' cells with the usual potentials, a cutoff of 600 eV or four k-points moved an element's in r²SCAN by under 1% on average. No larger cell was tried, and no second code has repeated a film.", "lab_check": "Against seven measured couplings of Zn, Ga and O in crystalline oxides and hydroxides, r²SCAN's median miss was 20%, which misses our bar of 15%, LAK's 20% and HSE06's 18%. r²SCAN's were 20 to 26% too small at three Ga, 43% at the one Zn, and up to 17% too large at three O. With semicore potentials, which we tried afterwards, its median miss was 18%. We found none at In or H, or in a film.", "series": "Quadrupole couplings: oxygen vacancies in amorphous InGaZnO₄ of low density (5.53 g/cm³)", "cell": {"name": "cell 2, site 81", "atoms_with_no_defect": "In24 Ga24 Zn24 O96", "side_Å": 12.94, "film's_density_g/cm³": 5.53}, "charge": "0", "metals_about_the_vacant_site_in_the_perfect_film": "In2Ga", "atoms_within_4_Å_of_the_defect_or_described_below,_by_their_numbers_in_this_cell,_xyz_in_Å": "the vacant site: 0.00 0.00 0.00; In 6: -0.30 0.63 -1.38; In 15: -1.48 -1.38 0.06; O 129: 1.65 -0.04 1.94; O 91: 1.61 -2.23 -0.53; O 136: -1.53 2.24 -0.77; Ga 35: 1.15 1.76 2.00; O 86: 1.27 1.90 -1.91; O 123: -2.64 -0.21 1.45; Ga 39: 0.90 -2.12 -2.24; O 77: -0.67 1.97 2.46; In 3: 2.94 -1.18 0.71; Zn 62: -1.55 0.13 2.89; O 122: 0.78 -0.58 -3.22; O 151: -2.24 0.24 -2.52; O 93: -0.87 -2.59 -2.00; O 163: 1.47 3.03 0.71; O 94: -0.98 -3.13 1.21; Zn 67: 0.80 -3.71 0.33; In 14: -1.88 3.21 1.07; Ga 41: -3.19 1.80 -1.46", "nuclei": [{"nucleus": "¹⁷O of atom 163", "is": "the most changed O within 4 Å", "neighbours_(and_how_many_O_each_metal_has)": "Ga at 1.84 Å (4 O), Ga at 1.85 Å (4 O), Zn at 2.05 Å (5 O)", "from_the_defect_Å": 3.44, "in_the_perfect_film": "Ga at 1.82 Å (4 O), Ga at 1.86 Å (5 O), Zn at 2.07 Å (5 O)", "moved_from_there_Å": 0.32, "in_the_perfect_film_in_r²SCAN": {"C_Q_MHz": -5.31, "η": 0.49}, "C_Q_MHz": {"r²SCAN": -4.91, "LAK": -4.56, "HSE06": -5.16}, "η": {"r²SCAN": 0.84, "LAK": 0.8, "HSE06": 0.83}}, {"nucleus": "¹¹⁵In of atom 6", "is": "a metal with a share of the trapped electrons", "neighbours": "O at 2.08, 2.12, 2.29 and 2.45 Å; nearest metal In at 2.75 Å", "from_the_defect_Å": 1.55, "in_the_perfect_film": "O at 2.06, 2.11, 2.11, 2.17, 2.26 and 2.60 Å; nearest metal Ga at 3.02 Å", "moved_from_there_Å": 0.55, "s_electrons_gained_in_r²SCAN": 0.14, "in_the_perfect_film_in_r²SCAN": {"C_Q_MHz": -167, "η": 0.57}, "C_Q_MHz": {"r²SCAN": 299, "LAK": -309, "HSE06": -319}, "η": {"r²SCAN": 1.0, "LAK": 0.94, "HSE06": 0.97}}, {"nucleus": "¹¹⁵In of atom 15", "is": "a metal with a share of the trapped electrons", "neighbours": "O at 2.15, 2.15, 2.15 and 2.47 Å; nearest metal In at 2.75 Å", "from_the_defect_Å": 2.03, "in_the_perfect_film": "O at 2.06, 2.10, 2.11, 2.17 and 2.23 Å; nearest metal Zn at 3.05 Å", "moved_from_there_Å": 0.24, "s_electrons_gained_in_r²SCAN": 0.12, "in_the_perfect_film_in_r²SCAN": {"C_Q_MHz": 297, "η": 0.67}, "C_Q_MHz": {"r²SCAN": -281, "LAK": -295, "HSE06": -298}, "η": {"r²SCAN": 0.65, "LAK": 0.6, "HSE06": 0.65}}], "other_atoms_within_4_Å": {"columns": "the atom (and its neighbours), its distance from the defect in Å, C_Q in MHz in the perfect film in r²SCAN, the same here in r²SCAN, LAK and HSE06, and η here in r²SCAN", "rows": ["O 129 (InGaZn, was InGaZn2) 2.55 3.80 4.96 4.73 5.07 0.77", "O 91 (InGaZn, was InGaZn2) 2.80 3.30 5.26 4.96 5.43 0.17", "O 136 (In2Ga) 2.82 4.36 4.37 4.00 4.62 0.43", "Ga 35 (4 O) 2.90 -16.6 14.4 14.4 15.1 0.40", "O 86 (In2Ga) 2.98 5.40 5.81 5.28 6.07 0.17", "O 123 (In2Zn) 3.02 5.45 5.19 4.82 5.43 0.43", "Ga 39 (4 O) 3.21 -18.6 -12.0 -12.0 -12.6 0.41", "O 77 (InGaZn2) 3.22 -1.94 -2.82 -2.69 -2.92 0.62", "In 3 (5 O) 3.25 -98 -50 -49 -52 0.24", "Zn 62 (4 O) 3.28 42.3 -45.8 46.1 -48.3 1.00", "O 122 (In2GaZn, was InGaZn) 3.36 4.76 4.52 4.15 4.72 0.50", "O 151 (In2Ga2) 3.39 2.91 2.75 -2.64 2.92 0.98", "O 93 (InGaZn2) 3.39 3.90 2.71 2.59 2.88 0.80", "O 94 (In2GaZn) 3.50 2.77 -2.92 -2.78 3.07 1.00", "Zn 67 (4 O, was 5 O) 3.81 -17.8 -21.7 -22.0 -22.8 0.44", "In 14 (5 O) 3.87 -211 -229 -226 -243 0.60", "Ga 41 (5 O) 3.94 25.5 22.5 22.9 23.4 0.83"]}, "run_times": ["r²SCAN ground state, with core levels and field gradients, in VASP, 2 runs (167 to 168 atoms): 882 to 1,280 s each on 16 vCPUs (AMD EPYC, Intel Xeon).", "LAK ground state, with core levels and field gradients, in VASP (167 atoms): 638 s on 16 vCPUs (Intel Xeon).", "HSE06 ground state, with core levels and field gradients, in VASP (167 atoms): 1,972 s on 16 vCPUs (Intel Xeon)."]}